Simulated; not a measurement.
{"formula": "La4AuSn", "space_group": "P2_1/m", "property": "relaxed structure and formation energy", "method": {"name": "r²SCAN", "program": "dft", "known_error": "On alloys and other crystals with few anions or none in our tests, it missed measured formation enthalpies by 0.05 eV per atom and volumes by 1.5% on average. Its competing phases and elements may have used any of our builds. Put on one zero, their energies agreed within 0.13 meV per atom in nine of ten, but about one magnetic run in fifty ended in another state."}, "notes": ["A learned potential took the relaxation's first steps, and DFT finished it. No distortion of lower symmetry was looked for, except any that an order of spins or orbitals brings, so the crystal may be unstable against one.", "The values with spin–orbit coupling rest on a further run, with no atom moved and the spins started along c. All the others leave it out.", "The hull is built from a list of measured and predicted phases of these elements, in the same method. Most of those were relaxed by a learned potential and then loosely by DFT, which in a few left the potential's cell as it was.", "In our tests the cohesive energies of 22 transition metals missed by 0.4 eV per atom on average, and a compound carries its elements' errors in proportion.", "The states at the Fermi level are averaged over about 0.1 eV.", "A label such as La1 counts that element's sites, in the structure's order.", "The formation energy is relative to double hcp La, fcc Au and grey Sn.", "Our list of phases has no other structure of this formula, so none was compared.", "r²SCAN puts grey tin, the reference for Sn, about 0.1 eV per atom too far below white tin, the metal (against the real difference in Mehl et al., arXiv:2010.07168). So a metal's formation energy can be about 0.1 eV too high for each Sn atom, as our fit to measured intermetallics also finds, with a wide scatter. That changes its energy above the hull only where elemental Sn is a competing phase."], "caution": "Some of these results are doubtful; see the notes after them.", "structure": {"cell": {"a": 5.641, "b": 7.272, "c": 9.295, "beta": 98.51}, "sites": [["La", "2e", 0.1814, 0.25, 0.0492], ["La", "2e", 0.7834, 0.25, 0.6264], ["La", "4f", 0.3119, 0.526, 0.7235], ["Au", "2e", 0.6635, 0.25, 0.9467], ["Sn", "2e", 0.2261, 0.25, 0.4119]], "relaxed_in": "r²SCAN", "before_relaxation": {"source": "a calculated one from the Alexandria database", "space_group": "P2_1/m", "cell": {"a": 5.658, "b": 7.231, "c": 9.288, "beta": 98.62}, "sites": [["La", "2e", 0.1774, 0.25, 0.0526], ["La", "2e", 0.7838, 0.25, 0.6265], ["La", "4f", 0.3104, 0.5252, 0.7227], ["Au", "2e", 0.6586, 0.25, 0.9459], ["Sn", "2e", 0.2269, 0.25, 0.4134]]}}, "values": {"formation_energy_eV_per_atom": -0.636, "energy_above_hull_meV_per_atom": 55, "cohesive_energy_eV_per_atom": 4.37, "band_gap_eV": 0.0, "states_at_fermi_level_per_eV_per_atom": 0.92, "unenhanced_sommerfeld_coefficient_mJ_per_K2_per_mol_of_atoms": 2.17, "density_g_per_cm3": 7.67, "volume_Å3_per_atom": 31.42, "magnetic_order": "ferrimagnetic", "kind_of_order_is_decided_in_this_method": false, "net_moment_μB_per_formula_unit": 0.09, "formation_energy_with_spin_orbit_eV_per_atom": -0.646, "band_gap_with_spin_orbit_eV": 0.0, "states_at_fermi_level_with_spin_orbit_per_eV_per_atom": 0.92, "dimensions_of_bonding": 3, "is_polar": false, "nearest_neighbours_Å": {"La–Au": 2.94, "La–La": 3.26, "La–Sn": 3.34}, "neighbours": {"La1": "4 Au (1 at 2.94, 1 at 3.01 and 2 at 3.74 Å), 1 Sn at 3.34 Å and 6 La (2 at 3.67, 2 at 3.79 and 2 at 4.07 Å)", "La2": "1 Au at 3.15 Å, 4 Sn (1 at 3.42, 1 at 3.46 and 2 at 3.65 Å) and 6 La (2 at 3.55, 2 at 3.60 and 2 at 3.61 Å)", "La3": "8 La at 3.26 to 4.07 Å, 2 Au at 3.32 and 3.46 Å and 3 Sn (1 at 3.46, 1 at 3.50 and 1 at 3.51 Å)", "Au": "9 La at 2.94 to 3.74 Å", "Sn": "11 La at 3.34 to 3.65 Å"}, "lowest_mixture_of_other_formulas": [{"formula": "La5AuSn2", "space_group": "Pnma", "share_of_atoms": 0.667, "formation_energy_eV_per_atom": -0.799, "structure_is_by_analogy": true}, {"formula": "La2Au", "space_group": "Pnma", "share_of_atoms": 0.25, "formation_energy_eV_per_atom": -0.632, "structure_is_from": "the Materials Project"}, {"formula": "La", "share_of_atoms": 0.083}], "energy_above_that_mixture_meV_per_atom": 55}, "notes_on_the_results": {"notes": ["The magnetic order is undecided, since the lowest states are too close to rank with confidence. DFT often gives a metal weak moments that the real one lacks, so this one's may not be real."]}, "run_times": {"relaxation_and_ground_state": ["The learned potential PET-MAD, first guess at the structure, which DFT may not use (12 atoms): 12 s on 4 vCPUs (AMD EPYC).", "r²SCAN single point, 2 runs (12 atoms): 16 s (90 k-points, light settings) and 44 s (24 k-points, spin-polarised) on 4 vCPUs (AMD EPYC).", "r²SCAN single point, 12 runs: from 21 s (12 atoms, 270 k-points) to 2.2 min (12 atoms, 270 k-points, spin-polarised) on 16 vCPUs (AMD EPYC), summing to 12 min.", "r²SCAN relaxation, 2 runs (12 atoms): 47 s (270 k-points, 5 steps) and 2.0 min (112 k-points, spin-polarised, 7 steps) on 16 vCPUs (AMD EPYC).", "r²SCAN single point with band energies, 2 runs (12 atoms, 270 k-points, bands at 208 k-points, spin-polarised): 2.8 to 2.9 min each on 16 vCPUs (AMD EPYC).", "r²SCAN single point with density of states (12 atoms, 60 k-points, 480-point k-mesh for the density of states, spin-polarised): 53 s on 16 vCPUs (AMD EPYC).", "r²SCAN+SOC single point with density of states (12 atoms, 60 k-points, 480-point k-mesh for the density of states): 3.7 min on 16 vCPUs (AMD EPYC).", "Together these used 6.7 vCPU-hours."]}}